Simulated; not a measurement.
{"formula": "CsFeCl3·2H2O", "space_group": "Pcca", "property": "dielectric response", "method": {"name": "r²SCAN+U (U = 2.5 eV on Fe) finite displacements for the vibrations and the Born charges, by forces and Berry phases, and HSE06 perturbation theory for the electronic permittivity, at 0 K, in its magnetic order", "program": "dft", "known_error": "In our tests of this method on magnetic insulators in which HSE06 gave a value, most of them with a U, the electronic permittivity was typically 5% from the measured one (12 crystals, whose mean errors reached 10%), and the static one typically 7% (15, many measured at room temperature, whose mean errors reached 21%), but no tested crystal was molecular or hydrogen-bonded."}, "notes": ["Harmonic stretches of bonds to H lie several per cent above the real ones.", "The indices and the reflectance, at normal incidence, hold well below the gap and above the vibrations, and the polarisability is by Clausius and Mossotti's relation. A single permittivity is a mean over directions, and the single index and the reflectance follow from the mean electronic permittivity. The principal indices are listed lowest first, and the birefringence is their spread.", "Tensors have x along a and y in the plane of a and b, and a Born tensor is that of the atom at its site's listed position, with a row for each direction of the field. An element's sites are numbered in the structure's order.", "The listed frequencies are harmonic, at Γ and transverse, with each degenerate set given once, and a negative one is imaginary. Stability away from Γ wasn't calculated.", "The remaining notes are on the crystal's structure and ground state.", "In our tests on five chlorides and bromides, the gap in r²SCAN with a U was up to 1.5 eV too narrow.", "r²SCAN+U can choose the wrong magnetic order, or give one to a crystal that really has none."], "caution": "Some of these results are doubtful; see the notes after them.", "structure": {"cell": {"a": 8.953, "b": 7.286, "c": 11.382}, "sites": [["Cs", "4d", 0.25, 0, 0.1465], ["Fe", "4c", 0, 0.4727, 0.25], ["O", "8f", 0.0688, 0.3141, 0.867], ["H", "8f", 0.0214, 0.3132, 0.9443], ["H", "8f", 0.1764, 0.3063, 0.881], ["Cl", "4e", 0.25, 0.5, 0.1512], ["Cl", "8f", 0.088, 0.2322, 0.3896]], "relaxed_in": "r²SCAN+U (U = 2.5 eV on Fe)", "starting_structure": "a measured one, of the deuterated compound, from the Crystallography Open Database"}, "values": {"static_permittivity": null, "electronic_permittivity": 2.68, "ionic_permittivity": null, "refractive_index": 1.64, "principal_refractive_indices": [1.588, 1.647, 1.676], "birefringence": 0.088, "reflectance_below_the_gap": 0.058, "electronic_polarisability_Å3_per_formula_unit": 15.9, "static_permittivity_tensor": null, "electronic_permittivity_tensor": [[2.81, 0, 0], [0, 2.52, 0], [0, 0, 2.71]], "born_charges_e": [{"site": "Cs", "mean": 1.32, "tensor": [[1.27, -0.08, 0], [-0.13, 1.49, 0], [0, 0, 1.21]]}, {"site": "Fe", "mean": 2.18, "tensor": [[2.29, 0, 0.02], [0, 1.99, 0], [0.17, 0, 2.27]]}, {"site": "O", "mean": -1.11, "tensor": [[-1.35, 0.12, 0.17], [0.12, -1.0, 0.25], [0.41, 0.12, -0.98]]}, {"site": "H1", "mean": 0.59, "tensor": [[0.5, 0.05, -0.3], [0.11, 0.36, -0.14], [-0.34, -0.22, 0.91]]}, {"site": "H2", "mean": 0.59, "tensor": [[1.12, -0.18, -0.01], [-0.18, 0.36, 0.01], [-0.27, 0.05, 0.28]]}, {"site": "Cl1", "mean": -1.14, "tensor": [[-1.56, -0.17, 0], [-0.18, -0.92, 0], [0, 0, -0.94]]}, {"site": "Cl2", "mean": -1.25, "tensor": [[-1.27, 0.13, -0.05], [0.07, -1.0, 0.17], [-0.19, 0.34, -1.49]]}], "infrared_active_frequencies_cm-1": [-85, 20, 34, 44, 55, 70, 75, 80, 94, 105, 110, 124, 126, 127, 133, 145, 153, 164, 176, 179, 187, 205, 213, 216, 216, 240, 240, 318, 326, 354, 494, 509, 521, 592, 620, 624, 685, 687, 736, 1624, 1627, 1633, 3409, 3474, 3487, 3505, 3510, 3529], "permittivity_that_each_adds": null, "other_optical_frequencies_cm-1": [-82, -76, 29, 35, 42, 46, 46, 46, 48, 68, 74, 75, 77, 78, 81, 102, 103, 110, 110, 111, 114, 120, 132, 132, 134, 140, 145, 145, 146, 157, 158, 173, 178, 182, 188, 195, 206, 208, 209, 210, 215, 223, 228, 232, 238, 241, 329, 330, 353, 356, 358, 498, 502, 508, 510, 540, 629, 639, 645, 678, 687, 701, 703, 711, 714, 735, 1625, 1627, 1627, 1631, 1650, 3381, 3432, 3469, 3472, 3474, 3502, 3505, 3518, 3540, 3554], "highest_polar_longitudinal_frequency_cm-1": 3557}, "ground_state": {"method": "r²SCAN+U", "program": "dft", "energy_above_hull_meV_per_atom": 0, "magnetic_order": "antiferromagnetic"}, "notes_on_the_results": {"notes": ["Perturbation theory here doesn't take r²SCAN with spin, so the electronic permittivity is HSE06's, on the same structure. The field's k-mesh was a little too coarse. So HSE06's response is corrected by half of the change that PBEsol+U shows from that mesh to a converged one, since HSE06's electronic permittivity changed by about that share in our tests. Uncorrected, the mean electronic permittivity is 2.68.", "The static permittivity is too unsure to count as a result. A vibration at Γ is imaginary, at 85i cm⁻¹, so in r²SCAN+U the crystal would distort, unless zero-point motion or heat holds it. The ions' response holds only at a minimum. Moving the atoms along the vibration at 85i cm⁻¹ would lower the space group to Pcc2. From the electrons and the real vibrations alone, the static permittivity would be 12.1 along a, 6.02 along b and 5.88 along c, with a mean of 8.00. That leaves out a polar vibration that came out imaginary or at zero, so a real crystal's value may be far higher for a field along that vibration's dipole.", "The lowest optical vibration's kinetic energy is 64% Cl and 24% O, and the highest one's 93% H.", "By site, the lowest vibration's kinetic energy is 61% Cl2 and 24% O.", "The structure's symmetry forbids piezoelectricity.", "A comparison in PBEsol, with a U of 3.5 eV on Fe, on the crystal relaxed again, gave no result. The electrons, or their response, did not reach self-consistency. That relaxation, and any run in PBEsol with phonons or Berry phases, count in this record's times, but not in its values."]}, "run_times": {"this_property": ["r²SCAN+U finite-difference Γ-point phonons with their ground state (44 atoms, 18 k-points, spin-polarised): 1.8 h on 16 vCPUs (AMD EPYC).", "r²SCAN+U single point with Berry-phase polarisation, 34 runs (44 atoms, 24 k-points, spin-polarised): 35 s to 2.1 min each on 16 vCPUs (AMD EPYC), summing to 58 min.", "HSE06 single point (44 atoms, 4 k-points, spin-polarised): 7.8 min on 16 vCPUs (AMD EPYC).", "HSE06 DFPT permittivity and Born charges with their ground state, stopped by an error (44 atoms, 4 k-points, spin-polarised): 24 min on 32 vCPUs (AMD EPYC).", "HSE06 DFPT permittivity and Born charges with their ground state (44 atoms, 4 k-points, spin-polarised): 71 min on 32 vCPUs (AMD EPYC).", "PBEsol+U single point, 2 runs (44 atoms, 18 k-points, spin-polarised): 59 to 65 s each on 4 vCPUs (AMD EPYC).", "PBEsol+U single point, 2 runs (44 atoms, 72 k-points, spin-polarised): 46 to 52 s each on 16 vCPUs (AMD EPYC).", "PBEsol+U search for the lowest filling of the orbitals (44 atoms, 4 k-points, spin-polarised, light settings): 79 s on 4 vCPUs (AMD EPYC).", "PBEsol+U single point with band energies, 4 runs (44 atoms, 72 k-points, spin-polarised): from 50 s (bands at 10 k-points) to 84 s (bands at 44 k-points) on 16 vCPUs (AMD EPYC), summing to 4.5 min.", "PBEsol+U DFPT permittivity and Born charges with their ground state, 2 runs (44 atoms, spin-polarised): 3.8 min (4 k-points) and 9.8 min (18 k-points, 4×4×4 k-mesh for the field's response in a reduced basis) on 16 vCPUs (AMD EPYC).", "PBEsol+U relaxation (44 atoms, 18 k-points, spin-polarised, 7 steps): 41 s on 16 vCPUs (AMD EPYC).", "PBEsol+U DFPT Γ-point phonons, permittivity and Born charges with their ground state, with its SCF unconverged, 2 runs (44 atoms, 18 k-points, spin-polarised): 35 min to 1.9 h each on 16 vCPUs (AMD EPYC).", "Together these used 142 vCPU-hours."]}}